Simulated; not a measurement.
{"formula": "BeAlH5", "space_group": "C2/c", "property": "relaxed structure and formation energy", "method": {"name": "r²SCAN", "program": "dft", "known_error": "On compounds other than oxides and halides in our tests, it missed measured formation enthalpies by 0.06 eV per atom and volumes by 1.6% on average. Its competing phases and elements may have used any of our builds. Put on one zero, their energies agreed within 0.13 meV per atom in nine of ten, but about one magnetic run in fifty ended in another state."}, "notes": ["A learned potential took the relaxation's first steps, and DFT finished it. No distortion of lower symmetry was looked for, except any that an order of spins or orbitals brings, so the crystal may be unstable against one.", "The hull is built from a list of measured and predicted phases of these elements, in the same method. Most of those were relaxed by a learned potential and then loosely by DFT, which in a few left the potential's cell as it was.", "The formation energy leaves out zero-point energy, which matters with so much hydrogen.", "A label such as H1 counts that element's sites, in the structure's order.", "The formation energy is relative to hcp Be, fcc Al and H₂ molecules.", "The relaxed crystal is itself among the listed phases, one from the Materials Project.", "The gap in r²SCAN is typically 20 to 30% too narrow, by our tests."], "values": {"formation_energy_eV_per_atom": -0.064, "energy_above_hull_meV_per_atom": 14, "cohesive_energy_eV_per_atom": 2.79, "band_gap_eV": 4.22, "gap_is_direct": false, "least_direct_gap_eV": 4.71, "density_g_per_cm3": 1.14, "volume_Å3_per_atom": 8.51, "magnetic_order": "none", "dimensions_of_bonding": 3, "is_polar": false, "nearest_neighbours_Å": {"Be–H": 1.42, "Al–H": 1.69}, "neighbours": {"Be": "4 H (2 at 1.42 and 2 at 1.43 Å) [BeH₄ tetrahedron, angles 106 to 113°]", "Al": "6 H (2 at 1.69 and 4 at 1.71 Å) [AlH₆ octahedron, angles 85 to 95°]", "H1": "2 Al at 1.69 Å (135° apart)", "H2": "1 Be at 1.42 Å and 1 Al at 1.71 Å", "H3": "1 Be at 1.43 Å and 1 Al at 1.71 Å"}, "shortest_distances_of_other_pairs_Å": {"Be–Al": 2.82, "Al–Al": 3.13, "Be–Be": 3.44}, "lowest_mixture_of_other_formulas": [{"formula": "AlH3", "space_group": "R-3c", "share_of_atoms": 0.571, "formation_energy_eV_per_atom": -0.068, "structure_is_from": "the Materials Project"}, {"formula": "BeH2", "space_group": "Ibam", "share_of_atoms": 0.429, "formation_energy_eV_per_atom": -0.09, "structure_is_from": "the Materials Project"}], "energy_above_that_mixture_meV_per_atom": 14}, "structure": {"cell": {"a": 5.994, "b": 7.075, "c": 6.263, "beta": 116.22}, "sites": [["Be", "4e", 0, 0.3322, 0.25], ["Al", "4a", 0, 0, 0], ["H", "4e", 0, 0.9091, 0.25], ["H", "8f", 0.0928, 0.2206, 0.1175], ["H", "8f", 0.1911, 0.4532, 0.4094]], "relaxed_in": "r²SCAN", "before_relaxation": {"source": "a calculated one from the Alexandria database", "space_group": "C2/c", "cell": {"a": 5.937, "b": 7.104, "c": 6.257, "beta": 116.19}, "sites": [["Be", "4e", 0, 0.3277, 0.25], ["Al", "4a", 0, 0, 0], ["H", "4e", 0, 0.9049, 0.25], ["H", "8f", 0.1037, 0.2182, 0.1239], ["H", "8f", 0.188, 0.4496, 0.415]]}}, "notes_on_the_results": {"notes": ["Through its 4 H, Be shares corners with 4 Al. Through its 6 H, Al shares corners with 4 Be and 2 Al (Al–H–Al 135°).", "Another structure of this formula, one from the Materials Project in space group P2_1, lies 1 meV per atom above the crystal, which counts as a tie, and its volume is about 6% larger.", "No moments survive from a start with parallel spins.", "The band gap is indirect, from a point near k = (0.53, 0, −0.09) to Γ. The least direct gap lies at Γ. Here k is in the reciprocal axes of the conventional cell."]}, "run_times": {"relaxation_and_ground_state": ["The learned potential PET-MAD, first guess at the structure, which DFT may not use (14 atoms): 16 s on 4 vCPUs (AMD EPYC).", "r²SCAN single point (14 atoms, 100 k-points, spin-polarised): 9 s on 4 vCPUs (AMD EPYC).", "r²SCAN single point (14 atoms, 384 k-points): 5 s on 16 vCPUs (Intel Xeon).", "r²SCAN relaxation (14 atoms, 100 k-points, 6 steps): 4 s on 16 vCPUs (AMD EPYC).", "r²SCAN single point with band energies (14 atoms, 100 k-points, bands at 177 k-points): 4 s on 16 vCPUs (AMD EPYC).", "r²SCAN single point with band energies, 2 runs (14 atoms, 100 k-points): 3 s (bands at 35 k-points) and 5 s (bands at 11 k-points) on 4 vCPUs (AMD EPYC).", "Together these used 5.7 vCPU-minutes."]}}